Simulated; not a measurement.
{"formula": "LaMg6Ag", "space_group": "R-3m", "property": "relaxed structure and formation energy", "method": {"name": "r²SCAN", "program": "dft", "known_error": "On alloys and other crystals with few anions or none in our tests, it missed measured formation enthalpies by 0.05 eV per atom and volumes by 1.5% on average. Its competing phases and elements may have used any of our builds. Put on one zero, their energies agreed within 0.13 meV per atom in nine of ten, but about one magnetic run in fifty ended in another state."}, "notes": ["A learned potential took the relaxation's first steps, and DFT finished it. No distortion of lower symmetry was looked for, except any that an order of spins or orbitals brings, so the crystal may be unstable against one.", "The hull is built from a list of measured and predicted phases of these elements, in the same method. Most of those were relaxed by a learned potential and then loosely by DFT, which in a few left the potential's cell as it was.", "In our tests the cohesive energies of 22 transition metals missed by 0.4 eV per atom on average, and a compound carries its elements' errors in proportion.", "The states at the Fermi level are averaged over about 0.1 eV.", "A label such as Mg1 counts that element's sites, in the structure's order.", "The formation energy is relative to double hcp La, hcp Mg and fcc Ag.", "Our list of phases has no other structure of this formula, so none was compared."], "structure": {"cell": {"a": 4.956, "c": 27.255}, "sites": [["La", "3a", 0, 0, 0], ["Mg", "6c", 0, 0, 0.1326], ["Mg", "6c", 0, 0, 0.2508], ["Mg", "6c", 0, 0, 0.3989], ["Ag", "3b", 0, 0, 0.5]], "relaxed_in": "r²SCAN", "before_relaxation": {"source": "a calculated one from the Alexandria database", "space_group": "R-3m", "cell": {"a": 4.983, "c": 27.104}, "sites": [["La", "3a", 0, 0, 0], ["Mg", "6c", 0, 0, 0.1322], ["Mg", "6c", 0, 0, 0.2533], ["Mg", "6c", 0, 0, 0.3968], ["Ag", "3b", 0, 0, 0.5]]}}, "values": {"formation_energy_eV_per_atom": -0.065, "energy_above_hull_meV_per_atom": 84, "cohesive_energy_eV_per_atom": 2.2, "band_gap_eV": 0.0, "states_at_fermi_level_per_eV_per_atom": 0.48, "unenhanced_sommerfeld_coefficient_mJ_per_K2_per_mol_of_atoms": 1.13, "density_g_per_cm3": 3.37, "volume_Å3_per_atom": 24.16, "magnetic_order": "none", "dimensions_of_bonding": 3, "is_polar": false, "nearest_neighbours_Å": {"Mg–Ag": 2.76, "Mg–Mg": 2.9, "La–Mg": 3.37}, "neighbours": {"La": "14 Mg (6 at 3.37, 2 at 3.61 and 6 at 3.64 Å)", "Mg1": "3 Ag at 3.01 Å, 10 Mg at 3.17 to 3.41 Å and 1 La at 3.61 Å", "Mg2": "7 Mg (3 at 2.90, 3 at 3.17 and 1 at 3.22 Å) and 3 La at 3.64 Å", "Mg3": "1 Ag at 2.76 Å, 6 Mg (3 at 2.90 and 3 at 3.40 Å) and 3 La at 3.37 Å", "Ag": "8 Mg (2 at 2.76 and 6 at 3.01 Å) [cube]"}, "lowest_mixture_of_other_formulas": [{"formula": "LaMg4Ag", "space_group": "P-62m", "share_of_atoms": 0.434, "formation_energy_eV_per_atom": -0.183, "structure_is_by_analogy": true}, {"formula": "LaMg9Ag2", "space_group": "I4_1/amd", "share_of_atoms": 0.316, "formation_energy_eV_per_atom": -0.148, "structure_is_from": "Alexandria"}, {"formula": "La2Mg17", "space_group": "P6_3/mmc", "share_of_atoms": 0.25, "formation_energy_eV_per_atom": -0.093, "structure_is_from": "the Materials Project"}], "energy_above_that_mixture_meV_per_atom": 84}, "notes_on_the_results": {"notes": ["No lower state came from starting with parallel or opposed spins."]}, "run_times": {"relaxation_and_ground_state": ["The learned potential PET-MAD, first guess at the structure, which DFT may not use (8 atoms): 15 s on 4 vCPUs (AMD EPYC).", "r²SCAN single point, 6 runs (8 atoms): from 6 s (196 k-points, light settings) to 19 s (500 k-points) on 4 vCPUs (AMD EPYC), summing to 59 s.", "r²SCAN single point, 3 runs (16 atoms, spin-polarised, light settings): from 8 s (98 k-points) to 15 s (128 k-points) on 16 vCPUs (AMD EPYC), summing to 38 s.", "r²SCAN relaxation (8 atoms, 242 k-points, 6 steps): 10 s on 16 vCPUs (AMD EPYC).", "r²SCAN single point with band energies (8 atoms, 256 k-points, bands at 150 k-points): 9 s on 16 vCPUs (AMD EPYC).", "Together these used 20 vCPU-minutes."]}}